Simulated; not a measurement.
{"formula": "MgCoFe4O8", "space_group": "R3m", "property": "a calculation that gave no result", "of": {"calculation": "the spins' linear response", "settings": {"transition": "Curie", "functional": "r2SCAN"}}, "method": {"name": "the spins' linear response, for the crystal as relaxed in r²SCAN+U (U = 2.3 eV on Co and 2.5 eV on Fe)", "program": "dft"}, "notes": ["The remaining notes are on the crystal's structure and ground state.", "In our tests on oxides, the gap in r²SCAN with a U missed measured ones by 0.5 eV on average, and was about as often too wide as too narrow.", "r²SCAN+U can choose the wrong magnetic order, or give one to a crystal that really has none."], "structure": {"cell": {"a": 5.946, "c": 14.593}, "sites": [["Mg", "3a", 0, 0, 0], ["Co", "3a", 0, 0, 0.3772], ["Fe", "3a", 0, 0, 0.6217], ["Fe", "9b", 0.1691, 0.8309, 0.8318], ["O", "3a", 0, 0, 0.2417], ["O", "3a", 0, 0, 0.7538], ["O", "9b", 0.1545, 0.8455, 0.0888], ["O", "9b", 0.1745, 0.8255, 0.5783]], "relaxed_in": "r²SCAN+U (U = 2.3 eV on Co and 2.5 eV on Fe)", "starting_structure": "a calculated one from the Materials Project"}, "ground_state": {"method": "r²SCAN+U", "program": "dft", "energy_above_hull_meV_per_atom": 13, "magnetic_order": "ferrimagnetic"}, "notes_on_the_results": {"notes": ["The calculation in r²SCAN gave no ordering temperature. The response leaves out the U with which the crystal was relaxed. In this calculation its electrons settled in a metallic state, which is probably not their lowest, so there are no values."]}, "run_times": {"this_calculation": ["r²SCAN single point (14 atoms, 5×5×5 k-mesh, spin-polarised, light settings): 48 s on 4 vCPUs (AMD EPYC)."]}}